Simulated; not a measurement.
{"formula": "Ni2Pt3Ge", "space_group": "Cmmm", "property": "a calculation that gave no result", "of": {"calculation": "a calculation of field gradients", "settings": {"element": "Pt", "spin_orbit": false}}, "method": {"name": "a calculation of field gradients, for the crystal as relaxed in r²SCAN", "program": "dft"}, "notes": ["The remaining notes are on the crystal's structure and ground state.", "r²SCAN can give a metal moments that are too large, or that the real one lacks, and can choose the wrong order."], "structure": {"cell": {"a": 3.867, "b": 11.915, "c": 7.152}, "sites": [["Ni", "2a", 0, 0, 0], ["Ni", "2d", 0, 0, 0.5], ["Ni", "4i", 0, 0.326, 0], ["Pt", "4l", 0, 0.5, 0.2306], ["Pt", "8n", 0, 0.1677, 0.255], ["Ge", "4j", 0, 0.3572, 0.5]], "relaxed_in": "r²SCAN", "starting_structure": "a calculated one from the Alexandria database"}, "ground_state": {"method": "r²SCAN", "program": "dft", "energy_above_hull_meV_per_atom": 85, "magnetic_order": "antiferromagnetic"}, "notes_on_the_results": {"notes": ["It was stopped before it finished."]}, "run_times": {"this_calculation": ["r²SCAN single point with electric field gradients, with its SCF unconverged, 4 runs (24 atoms, spin-polarised, 800 eV cutoff): from 20 min (324 k-points) to 1.9 h (576 k-points) on 16 vCPUs, summing to 3.8 h.", "r²SCAN single point with electric field gradients (24 atoms, 324 k-points, spin-polarised, 800 eV cutoff): 35 min on 32 vCPUs (Intel Xeon).", "r²SCAN single point with electric field gradients, out of memory (24 atoms, 576 k-points, spin-polarised, 800 eV cutoff): 1 s on 16 vCPUs (AMD EPYC).", "Together these used 79 vCPU-hours."]}}